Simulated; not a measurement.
{"formula": "YNbO4", "space_group": "C2/c", "property": "point defect", "of": {"defect": "F on O's site", "site": ["O", "8f", 0.1604, 0.2896, 0.6617]}, "method": {"name": "r²SCAN supercell at one k-point, searched from several starting structures in PBEsol, relaxed in VASP, given its energies by single points in our DFT code, corrected for its size, and set against HSE06's band edges", "program": "VASP 6.6.1 for the supercells' structures, with our DFT code for their energies, our DFT code for the band edges and the permittivity, and pydefect 0.10.1 for the correction", "known_error": "Twenty donors' levels were 0.15 eV from measured ones on average, but the seven deeper than 0.1 eV were 0.4 off and the worst 1.4; formation energies were 0.5 eV off for Schottky and Frenkel pairs, nearly all in halides, and a like calculation of neutral oxygen vacancies was 0.8 eV off. All those tests but the oxygen vacancies' had VASP's energies for the supercells, and not our DFT code's. The cells weren't relaxed again in our DFT code, which would usually change the energies only slightly. A capture's relaxation and emission peak are more sensitive to that."}, "notes": ["A charge more negative than −1 would be unusual for this defect, and isn't counted. Its last electrons may be trapped on the host's atoms beside it. Whether a charge more negative than −1 is stable isn't known, since that turns on an energy that this method can't give.", "The remaining notes are on the crystal's structure and ground state.", "In a wide-gap oxide of Ti, V, Nb, Ta, Mo or W, the gap in r²SCAN is typically 0 to 15% below the measured edge of absorption, by our tests."], "caution": "Some of these results are doubtful; see the notes after them.", "structure": {"cell": {"a": 7.084, "b": 10.985, "c": 5.093, "beta": 131.81}, "sites": [["Y", "4e", 0, 0.1285, 0.25], ["Nb", "4e", 0, 0.6081, 0.25], ["O", "8f", 0.1604, 0.2896, 0.6617], ["O", "8f", 0.2469, 0.4675, 0.2017]], "relaxed_in": "r²SCAN", "starting_structure": "a measured one from the Crystallography Open Database"}, "values": {"host_band_gap_eV": 5.24, "stable_charges": [1, 0, -1], "further_charges_may_be_stable": true, "transition_levels": [{"charges": "+1/0", "above_valence_band_eV": 4.26, "below_conduction_band_eV": 0.97}, {"charges": "0/-1", "above_valence_band_eV": 4.71, "below_conduction_band_eV": 0.53}], "formation_energy_with_fermi_level_at_valence_band_top_eV": {"+1": -3.22, "0": 1.05, "-1": 5.75}, "formation_energy_with_fermi_level_in_mid_gap_eV": -0.6, "growth_for_these_energies": {"favours_the_defect": "most", "chemical_potentials_from_elements_at_0_K_eV": {"F": -4.39, "O": -3.82}, "in_equilibrium_with": ["solid YF₃ from the Materials Project", "solid YNb₃O₆ from our own calculations"]}, "unpaired_electrons": {"+1": 0, "0": 1, "-1": 0}, "capture_of_a_carrier": {"charge_before": 0, "captures": "hole", "zero_phonon_line_eV": 4.27, "relaxation_energy_eV": 0.93, "mean_phonon_energy_meV": 77, "huang_rhys_factor": 12.1, "classical_barrier_to_nonradiative_capture_eV": 2.98, "emission_peak_if_radiative_eV": 3.33, "emission_width_at_300_K_eV": 0.66}}, "ground_state": {"method": "r²SCAN", "program": "our DFT code", "energy_above_hull_meV_per_atom": 0, "magnetic_order": "none"}, "notes_on_the_results": {"notes": ["Charges from +1 to −3 were calculated, in a supercell of 60 atoms whose images lie 9.8 Å apart. There, at one mean-value k-point, away from Γ, VASP relaxed 15 defect structures with PBEsol, and then, with r²SCAN, the best at each charge that the defect held. A relaxation stops, often at its first step in the second functional, once it is predicted to gain under 4 meV more in the first or 8 meV in the second, and that gain is counted. One that runs out of steps may have up to 50 meV left. The size correction (after Kumagai and Oba) uses a static permittivity of 13 to 30 by axis. Of two sites it is on the one that is lowest at a charge of +1, by 0.16 eV in PBEsol. Its other charges were started only there, and on another site its levels may differ.", "Aligned by the mean electrostatic potential, HSE06's valence-band top lies 0.71 eV below r²SCAN's, and its conduction-band bottom 0.43 eV above r²SCAN's, whose gap is 4.10 eV with the supercell's settings. Unless it is said below, a deep level stays put while those edges move, so its depth changes by that edge's shift.", "The formation energies and levels are from single points in our DFT code with r²SCAN, at the same k-point, on the structures that VASP relaxed: the perfect cell's and the defect's at charges of +1, 0, −1 and −2. The elements' energies are our DFT code's too, as the chemical potentials are. The structures, the spins, the orbitals that decide which states count and the relaxation that follows a capture are VASP's. So are r²SCAN's own gap and band edges above, and the energy by which the perfect crystal traps a carrier, which therefore compares only roughly with the energies here.", "At a charge of +1, it has 1 Nb at 2.09 Å and 2 Y at 2.40 Å, where O had 1 Nb at 1.85 Å and 2 Y at 2.31 to 2.38 Å. At a charge of 0, with one unpaired electron and 85% of the atoms' spin on one Nb, it has 1 Nb at 2.12 Å and 2 Y at 2.33 to 2.36 Å, where O had 1 Nb at 1.85 Å and 2 Y at 2.31 to 2.38 Å. At a charge of −1, it has 1 Nb at 2.29 Å, 2 Y at 2.32 to 2.46 Å and 4 O at 2.64 to 2.78 Å, where O had 1 Nb at 1.85 Å, 2 Y at 2.31 to 2.38 Å and 4 O at 2.71 to 2.81 Å. At a charge of −2, with one unpaired electron and 71% of the atoms' spin on two Nb, it has 2 Y at 2.31 to 2.45 Å, 1 Nb at 2.34 Å and 4 O at 2.65 to 2.77 Å, where O had 1 Nb at 1.85 Å, 2 Y at 2.31 to 2.38 Å and 4 O at 2.71 to 2.81 Å.", "At a charge of 0 the defect can capture a hole from the valence-band top, which frees 4.27 eV. The atoms then move, by 1.6 amu^½ Å in mass-weighted distance, and give 0.93 eV to phonons, so the emission peaks at 3.33 eV. Of that relaxation, 0.32 eV is the correction for the cell's size, mostly for the ions' polarisation beyond it. The motion and its forces are only those within the cell. By the forces that set off that motion, the phonons' mean energy is 77 meV, and so the Huang–Rhys factor is 12. That makes the band 0.63 eV wide at half its height in the cold, and 0.66 eV at 300 K. The two states' parabolas cross 3.0 eV up, which is the classical barrier to capture without light. Any error in HSE06's gap passes into these energies. Stiff modes rule the phonons' mean energy, so the Huang–Rhys factor is a lower bound. The hole is taken from its band's edge, though by this method it first traps itself in this crystal, by 0.35 eV, which would lower the zero-phonon line by as much. In our tests in GaN, this method's emission peaks were 0.15 to 0.9 eV too low.", "These numbers aren't settled, and are only for information. With the Fermi level at the valence-band top, the formation energy came out at 10.55 eV at a charge of −2. Counted from the valence-band top, the runs put the level (−1/−2) at 4.79 eV.", "F₂ and O₂ are taken as no richer than at 1000 K and 1 bar, and all else is at 0 K. With the Fermi level less than 3.22 eV above the valence-band top its energy is below zero, so it would form until it had pushed the Fermi level back.", "By this method, the last electron at a charge of −1 is bound hardly more deeply, if at all, than one that traps itself in the perfect crystal, which gains 0.65 eV with its self-interaction avoided. So it may belong or pass to the host, and that charge may not be stable. Only the nearest neighbours are listed, so longer bonds may be left out. In such a compound of Nb, HSE06's gap may be too wide as well as too narrow, and the levels' depths err with it. The edges' error also passes into the formation energies of charged states, and of those with a shallow or localised carrier."]}, "run_times": {"this_property": ["Our DFT code, r²SCAN single point, 6 runs: from 4 s (12 atoms, 75 k-points) to 2.0 min (60 atoms, 1 k-point, spin-polarised) on 4 vCPUs (Intel Xeon), summing to 5.9 min.", "Our DFT code, HSE06 single point with band energies (12 atoms, 45 k-points, bands at 6 k-points): 35 s on 16 vCPUs (Intel Xeon).", "Our DFT code, r²SCAN single point with band energies (12 atoms, 128 k-points, bands at 4 k-points): 9 s on 4 vCPUs (Intel Xeon).", "Our DFT code, r²SCAN DFPT Γ-point phonons, permittivity and Born charges with their ground state (12 atoms, 75 k-points): 2.4 min on 16 vCPUs (Intel Xeon).", "pydefect, finite-size charge corrections, 17 runs: 2 s each on 4 vCPUs (AMD EPYC), summing to 34 s.", "Its runs, timed or not, include those on the perfect crystal, and any on an element, but not those behind its hull of competing phases."]}}